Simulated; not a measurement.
{"formula": "Cs2AgMgF6", "space_group": "P4/mmm", "property": "electric field gradients and quadrupole couplings", "method": {"name": "r²SCAN", "program": "dft", "known_error": "In our tests on 74 crystals, none a known magnet or with a U, 83 quadrupole couplings lay typically 10% from the measured ones, but small ones can be far off, and in four salts with nearly degenerate d orbitals Fe's Mössbauer splittings were mostly 1.6 to 3 times too large."}, "notes": ["The gradients are for atoms at rest. Vzz is the tensor's principal value of largest size. A coupling is the size of eQVzz/h, for the isotope's tabulated quadrupole moment Q (Stone, IAEA, INDC(NDS)-0833, 2021). A site's number counts its element's sites in the structure's order.", "The gradients are those of the magnetic state, whose order, uneven filling of the orbitals or slight distortion can give a site a gradient or an asymmetry that the structure's symmetry forbids. Where it makes a site's atoms differ, the largest is given. An NQR line leaves out the hyperfine field of that order, which would split it.", "The remaining notes are on the crystal's structure and ground state.", "r²SCAN can choose the wrong magnetic order, or give one to a crystal that really has none."], "caution": "The crystal's structure or ground state is in some doubt; see the notes after the results.", "structure": {"cell": {"a": 4.227, "c": 9.037}, "sites": [["Cs", "2g", 0, 0, 0.2607], ["Ag", "1c", 0.5, 0.5, 0], ["Mg", "1d", 0.5, 0.5, 0.5], ["F", "2e", 0, 0.5, 0.5], ["F", "2f", 0, 0.5, 0], ["F", "2h", 0.5, 0.5, 0.2795]], "relaxed_in": "r²SCAN", "starting_structure": "a calculated one, made by putting other elements into a structure from the Materials Project or the Crystallography Open Database and relaxing it with the learned potential PET-OMat"}, "values": {"sites": {"Cs": {"Vzz_1e21_V_per_m2": 2.64, "asymmetry": 0.0, "isotope": "133Cs", "quadrupole_coupling_size_MHz": 0.219, "highest_NQR_line_MHz": 0.047}, "Ag": {"Vzz_1e21_V_per_m2": -16.8, "asymmetry": 0.0}, "Mg": {"Vzz_1e21_V_per_m2": -1.39, "asymmetry": 0.0, "Vzz_axis": "along c (towards a neighbouring F)", "isotope": "25Mg", "quadrupole_coupling_size_MHz": 6.67, "highest_NQR_line_MHz": 2.0}, "F1": {"Vzz_1e21_V_per_m2": 5.83, "asymmetry": 0.07}, "F2": {"Vzz_1e21_V_per_m2": 19.8, "asymmetry": 0.01}, "F3": {"Vzz_1e21_V_per_m2": 6.27, "asymmetry": 0.0}}}, "ground_state": {"method": "r²SCAN", "program": "dft", "energy_above_hull_meV_per_atom": 33, "magnetic_order": "antiferromagnetic"}, "notes_on_the_results": {"notes": ["The remaining notes are on the crystal's structure and ground state.", "Without a U, the gap in r²SCAN of a compound with moments on an open d shell can be several times too narrow."]}, "run_times": {"this_property": ["r²SCAN single point with electric field gradients (20 atoms, 288 k-points, spin-polarised): 54 s on 16 vCPUs (AMD EPYC)."]}}